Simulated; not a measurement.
{"formula": "K4Nb6O17", "space_group": "Pnma", "property": "a calculation that gave no result", "of": "the optical frequencies, with the atoms that move in each", "method": {"name": "lattice dynamics at Γ, starting from the crystal as relaxed in optB86b-vdW", "program": "VASP 6.6.1", "in_general": "The harmonic frequencies at the zone centre of the primitive cell are calculated in the ground state's own method and magnetic order, for a metal or an insulator. They leave out the longitudinal shift, anharmonicity and the rest of the zone, so they can't show that a crystal is stable. Against 15 or more crystals' measurements, r²SCAN's and HSE06's highest frequency was typically 2 or 3% off, more if soft. Our DFT code gives the force constants, or VASP the forces on displaced atoms, from which our own scripts take them. The scripts impose the crystal's symmetry and the acoustic sum rule, and find the modes."}, "notes": ["Its times may leave out other runs that it had begun."], "structure": {"cell": {"a": 32.943, "b": 7.848, "c": 6.489}, "sites": [["K", "4c", 0.02, 0.25, 0.2156], ["K", "4c", 0.0846, 0.25, 0.6646], ["K", "4c", 0.2172, 0.25, 0.3532], ["K", "4c", 0.2809, 0.25, 0.8498], ["Nb", "4c", 0.4049, 0.25, 0.3604], ["Nb", "4c", 0.452, 0.25, 0.8165], ["Nb", "8d", 0.1257, 0.0067, 0.2367], ["Nb", "8d", 0.1752, 0.0024, 0.7943], ["O", "4c", 0.0047, 0.25, 0.6257], ["O", "4c", 0.12, 0.25, 0.2137], ["O", "4c", 0.1699, 0.25, 0.7773], ["O", "4c", 0.342, 0.25, 0.2856], ["O", "4c", 0.3806, 0.25, 0.6971], ["O", "4c", 0.4293, 0.25, 0.1068], ["O", "4c", 0.4551, 0.25, 0.5121], ["O", "8d", 0.0674, 0.5113, 0.3083], ["O", "8d", 0.1085, 0.5113, 0.9123], ["O", "8d", 0.1486, 0.0031, 0.4988], ["O", "8d", 0.1798, 0.503, 0.0937], ["O", "8d", 0.2263, 0.5237, 0.7079]], "relaxed_in": "optB86b-vdW", "starting_structure": "a measured one from the Crystallography Open Database"}, "notes_on_the_results": {"notes": ["It was stopped before it finished."]}, "run_times": {"this_calculation": ["VASP, optB86b-vdW forces in one displaced cell for Γ phonons, unfinished (108 atoms, 18 k-points): 4.0 h on 16 vCPUs (Intel Xeon)."]}}